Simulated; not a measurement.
{"formula": "BaZnZr2N4", "space_group": "Cmcm", "property": "electronic permittivity and Born charges", "method": {"name": "HSE06 perturbation theory, with the ions held, on the structure from r²SCAN", "program": "dft", "known_error": "In our tests of HSE06 on 19 crystals without moments, the electronic permittivity was typically 2% from the measured one, and at worst 35% too low."}, "notes": ["The indices and the reflectance, at normal incidence, hold well below the gap and above the vibrations, and the polarisability is by Clausius and Mossotti's relation. A single permittivity is a mean over directions, and the single index and the reflectance follow from the mean electronic permittivity. The principal indices are listed lowest first, and the birefringence is their spread.", "Tensors have x along a and y in the plane of a and b, and a Born tensor is that of the atom at its site's listed position, with a row for each direction of the field. An element's sites are numbered in the structure's order."], "caution": "Some of these results are doubtful; see the notes after them.", "structure": {"cell": {"a": 3.38, "b": 11.412, "c": 11.536}, "sites": [["Ba", "4c", 0, 0.0986, 0.25], ["Zn", "4c", 0, 0.83, 0.25], ["Zr", "8f", 0, 0.3644, 0.0499], ["N", "4a", 0, 0, 0], ["N", "4c", 0, 0.4189, 0.25], ["N", "8f", 0, 0.2556, 0.5994]], "relaxed_in": "r²SCAN", "starting_structure": "a calculated one from the Alexandria database"}, "values": {"electronic_permittivity": 7.75, "refractive_index": 2.78, "principal_refractive_indices": [2.702, 2.778, 2.867], "birefringence": 0.165, "reflectance_below_the_gap": 0.222, "electronic_polarisability_Å3_per_formula_unit": 18.4, "electronic_permittivity_tensor": [[8.22, 0, 0], [0, 7.72, 0], [0, 0, 7.3]], "born_charges_e": [{"site": "Ba", "mean": 2.73, "tensor": [[2.41, 0, 0], [0, 3.34, 0], [0, 0, 2.44]]}, {"site": "Zn", "mean": 1.54, "tensor": [[1.68, 0, 0], [0, 1.12, 0], [0, 0, 1.81]]}, {"site": "Zr", "mean": 5.44, "tensor": [[5.98, 0, 0], [0, 5.31, 0.5], [0, 0.76, 5.03]]}, {"site": "N1", "mean": -4.03, "tensor": [[-5.23, 0, 0], [0, -4.55, 1.06], [0, 0.57, -2.31]]}, {"site": "N2", "mean": -3.46, "tensor": [[-3.07, 0, 0], [0, -2.88, 0], [0, 0, -4.42]]}, {"site": "N3", "mean": -3.83, "tensor": [[-3.87, 0, 0], [0, -3.83, 0.54], [0, 0.89, -3.8]]}]}, "ground_state": {"method": "r²SCAN", "program": "dft", "energy_above_hull_meV_per_atom": 0, "magnetic_order": "none"}, "notes_on_the_results": {"notes": ["Those differ slightly, which adds to the error of any difference between the runs, and can by itself fail a check.", "The field's k-mesh was a little too coarse. So HSE06's response is corrected by two thirds of the change that r²SCAN shows from that mesh to a converged one, since HSE06's electronic permittivity changed by about that share in our tests. Uncorrected, the mean electronic permittivity is 7.62.", "Where the gap without exact exchange is narrow or closed, as it is here, HSE06's electronic permittivity can be far off.", "The structure's stability wasn't tested in HSE06. In r²SCAN a vibration at Γ is imaginary, at 52i cm⁻¹.", "The remaining notes are on the crystal's structure and ground state.", "At its size, the gap in r²SCAN is typically 20 to 40% too narrow, by our tests, and can be under half the real one."]}, "run_times": {"this_property": ["HSE06 single point (16 atoms, 48 k-points): 30 s on 16 vCPUs (Intel Xeon).", "HSE06 DFPT permittivity and Born charges with their ground state (16 atoms, 48 k-points): 19 min on 32 vCPUs (Intel Xeon).", "r²SCAN DFPT permittivity and Born charges with their ground state (16 atoms, 48 k-points): 2.5 min on 16 vCPUs (Intel Xeon).", "r²SCAN DFPT permittivity and Born charges with their ground state (16 atoms, 96 k-points, further k-points of its own for the field's response): 81 s on 16 vCPUs (Intel Xeon).", "Together these used 11 vCPU-hours."]}}